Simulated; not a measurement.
{"material": "an amorphous solid of 69.4% SiO₂, 10.8% B₂O₃, 3.1% BaO, 10.4% Na₂O, 6.3% K₂O by moles", "nominal_atomic_percent": {"B": 6.78, "Ba": 0.97, "K": 3.96, "Na": 6.56, "O": 59.96, "Si": 21.78}, "how_its_cells_were_made": "The learned potential PET-MAD-S 1.6 cooled 6 melts of about 101 atoms (starting temperature 4000 to 4500 K) at 110 to 120 K/ps, with its pressure corrected to DFT's, to 45% of their starting temperature, and then to 300 K in a few ps. VASP, in r²SCAN+rVV10 without spin, then relaxed each glass's atoms and volume at 0 K. Springs kept the hot anions from pairing. So fast a quench leaves more disorder than a real glass has, and the composition may really crystallise or unmix.", "caution": "Some of these results are doubtful; see the notes after them.", "cell": "Number 4 of 6. One cell's values scatter about the glass's.", "atoms_in_the_cell": {"B": 7, "Ba": 1, "K": 4, "Na": 7, "O": 61, "Si": 22}, "structure": {"method": "A learned potential's quench, last relaxed in r²SCAN+rVV10 by our DFT code.", "cubic_cell_side_angstrom": 11.347, "positions_angstrom": {"B": [[10.0, 4.89, 10.07], [6.62, 9.38, 11.29], [3.02, 9.29, 6.43], [6.61, 1.27, 1.78], [7.48, 0.21, 7.9], [8.86, 7.47, 3.64], [9.83, 10.65, 4.75]], "Ba": [[3.84, 1.42, 6.41]], "K": [[0.58, 7.12, 4.95], [3.65, 10.61, 9.47], [9.27, 4.44, 7.04], [10.4, 5.23, 1.96]], "Na": [[0.33, 7.39, 8.73], [2.56, 3.96, 3.68], [1.9, 6.8, 0.07], [0.17, 8.8, 1.9], [1.56, 4.54, 8.72], [8.67, 10.51, 2.24], [7.11, 3.72, 0.03]], "O": [[10.79, 2.4, 6.03], [8.04, 6.76, 2.73], [9.69, 2.87, 3.74], [6.88, 1.31, 0.29], [10.57, 10.14, 5.79], [7.17, 3.01, 4.61], [4.95, 6.55, 7.76], [1.52, 10.9, 4.72], [5.98, 5.18, 3.72], [2.67, 6.55, 9.23], [7.65, 6.52, 7.31], [7.85, 1.49, 2.49], [4.83, 3.12, 11.0], [8.83, 0.45, 7.75], [9.74, 8.36, 3.2], [6.17, 4.66, 6.3], [6.7, 8.03, 0.05], [2.99, 3.03, 1.53], [5.63, 2.35, 2.03], [6.77, 11.28, 6.76], [9.12, 4.62, 10.93], [1.59, 9.12, 6.61], [5.19, 6.16, 10.24], [7.75, 10.16, 11.16], [8.46, 10.66, 4.71], [4.74, 7.89, 3.31], [3.74, 9.85, 1.99], [7.94, 4.16, 2.34], [7.99, 8.99, 6.66], [1.33, 0.02, 2.18], [5.39, 10.01, 11.31], [3.99, 0.77, 0.71], [10.67, 10.59, 9.23], [10.48, 11.27, 3.69], [10.82, 5.17, 9.16], [10.87, 1.9, 8.58], [5.91, 7.16, 5.49], [6.23, 5.73, 1.18], [4.05, 4.33, 8.78], [10.19, 7.33, 7.1], [1.75, 2.88, 7.26], [3.56, 8.4, 5.52], [0.31, 8.54, 10.77], [0.66, 2.06, 0.66], [2.37, 3.02, 10.3], [4.44, 3.29, 4.78], [4.22, 1.68, 8.83], [1.44, 11.05, 10.8], [2.08, 7.78, 2.44], [0.84, 1.99, 3.86], [0.33, 4.5, 4.44], [0.92, 0.38, 7.08], [1.12, 4.73, 0.64], [8.7, 7.07, 4.96], [10.72, 10.87, 0.58], [3.67, 10.27, 7.0], [6.07, 11.3, 2.14], [6.87, 0.23, 9.12], [9.05, 1.02, 10.28], [5.99, 9.65, 4.9], [4.17, 7.48, 0.86]], "Si": [[11.1, 3.05, 4.54], [1.74, 3.31, 0.44], [4.11, 5.96, 9.02], [4.79, 10.82, 1.27], [7.6, 0.36, 10.59], [5.84, 3.98, 4.83], [0.71, 0.4, 3.61], [5.55, 6.88, 0.26], [7.3, 10.11, 5.74], [0.75, 0.47, 0.73], [8.75, 7.53, 6.54], [3.89, 2.97, 9.64], [0.79, 10.44, 6.13], [7.04, 5.52, 2.57], [6.15, 6.21, 6.76], [3.57, 8.22, 2.21], [0.07, 10.07, 10.59], [5.03, 8.31, 4.83], [9.91, 0.65, 8.96], [8.14, 2.84, 3.32], [4.38, 2.34, 1.02], [0.48, 1.96, 7.24]]}}, "density": {"method": "The volume that VASP's r²SCAN+rVV10 gave after the learned potential's quench.", "known_error": "It was 4% from the measured density (root mean square) in 45 oxide glasses and dense films.", "g_per_cm3": 2.41}, "thermal_conductivity": {"method": "Calculated by the harmonic theory of Allen and Feldman, in r²SCAN+rVV10 without spin, by our plane-wave PAW DFT code. That relaxed the cell's atoms again at its volume, to 0.003 eV/Å, and found its force constants by perturbation theory, at 500 eV and Γ. They were interpolated to 4×4×4 wavevectors, with the long-ranged forces of the Born charges. A mode's diffusivity sums its couplings to the others by the heat flux, and we gave that sum's delta function a Gaussian's standard deviation of 1.3 meV, which is four spacings of the lower half of the modes. The modes have Bose–Einstein statistics, and the structure is frozen at every temperature. Anharmonicity, the long free paths of sound waves, any electrons' heat and a film's interfaces are left out.", "known_error": "It usually reads low, and it failed its check on films. For about 55 bulk oxide glasses at room temperature, it gave a median 0.8 of the measured value, and 0.65 to 1.1 for eight in ten. About a quarter of those were measured as diffusivities, which we multiplied by our own heat capacities. For 19 oxide and nitride films the median was 0.8 too, but that range was 0.5 to 1.6, and it predicted the changes between one laboratory's films no better than assuming none. In–Zn and In–Ga–Zn oxides read 0.45 to 0.75, and no oxide of Hf or Zr could be checked. Other temperatures are nearly unchecked, and the cold values can be much lower still, as Si₃N₄'s was at 100 K.", "at_300_k_w_per_m_k": 0.614, "along_x_y_and_z_at_300_k_w_per_m_k": [0.579, 0.554, 0.709], "by_temperature_w_per_m_k": {"100 K": 0.339, "150 K": 0.447, "200 K": 0.52, "250 K": 0.574, "300 K": 0.614, "400 K": 0.672, "500 K": 0.709, "600 K": 0.734}}, "dielectric_response": {"method": "Perturbation theory in r²SCAN+rVV10 by our DFT code, on a shifted 2×2×2 mesh, with the ions' part from the harmonic modes at Γ. One soft mode can dominate that part in a cell.", "known_error": "These weren't themselves checked against measurements. In 356 oxide cells both constants were a median 2% above those of a method in VASP, whose static constant erred by about 25% against measured oxides. That one was 1.6 to 1.8 times too high for five of nine films with much La or Zr, and only 0.4 to 0.6 of the four highest measured constants, those of Nb₂O₅, SrTa₂O₆, LaLuO₃ and a bismuth borate.", "electronic_dielectric_constant": 2.24, "static_dielectric_constant": 5.64, "mean_born_charges_e": {"B": 2.04, "Ba": 2.52, "K": 1.18, "Na": 1.09, "O": -1.57, "Si": 3.04}}, "notes_on_the_results": {"caution": ["In this cell, as last relaxed in r²SCAN+rVV10 by our DFT code, boron has only two neighbours within 2 Å at 1 of 7 sites. The learned potential's fast quench often leaves such atoms, which a real glass needn't have. In r²SCAN+rVV10, cells with them typically have a harmonic mode at 1,800 to 2,100 cm⁻¹, which cells without them lack."]}, "run_times": ["r²SCAN+rVV10 relaxation, perturbation theory with a field and Allen–Feldman sums in our DFT code (102 atoms): 582 s on 16 vCPUs (AMD EPYC)."]}